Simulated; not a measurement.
{"material": "amorphous TaYO₄ on GaSb", "family": "amorphous insulators on silicon, germanium and other cubic channels", "design": {"channel": "GaSb", "host": "Y", "guest": "Ta", "share": 0.5, "nitrogen": 0}, "what": "one periodic stack of amorphous TaYO₄ and GaSb(001), with two interfaces", "formula": "Ga48Ta25Y25O112Sb40", "method": "A stack is periodic, with two abrupt interfaces on GaSb(001), and has no native oxide, interlayer, hydrogen or fixed charge. Both of the channel's faces end in Ga. The insulator has just enough extra anions to take the electrons of the faces' cut bonds. The insulator was melted and quenched between the faces by the learned potential PET-MAD, with every mass set to 25 u, under restraints that keep the channel whole, its back bonds free of anions, the anions apart and the film unpolarised. Then r²SCAN relaxed it for up to about eight steps at one k-point, with the channel's inner planes held, and lined up the two sides by the potentials at their atoms. The insulator's edges are medians over 6 cells of the glass alone, which PET-MAD quenched and r²SCAN relaxed. They are from PBE0 with 1/ε∞ of exact exchange, in one snapshot of PET-MAD's zero-point and 300 K vibrations. The channel's edges are HSE06's at r²SCAN's lattice, with the valence edge raised as spin–orbit coupling raises r²SCAN's. The code is our DFT code, but for the channel's lattice and spin–orbit shift and the glass's ε∞, which are VASP's.", "check_against_measurements": {"summary": "This method failed its check, against internal photoemission from one group on 12 channels and photoemission from seven groups on silicon. Between channels, a change in the insulator's conduction edge over the channel's valence edge was 0.68 eV off (root mean square), where 0.5 was allowed and predicting no change gives 0.70. A change of insulator was 0.69 eV off for electrons, against 0.64, and 0.87 for holes, against 0.92. Without silica, both were about twice as far off as predicting no change. Against internal photoemission, the conduction edges of insulators other than silica lay 0.5 eV too low on silicon, on average, and 0.5 eV too high on germanium. Barriers for holes were 0.7 eV too high on average, and Al₂O₃'s and HfO₂'s on silicon 0.9 to 2.3 eV too high. Nine of the alloy channels weren't compared, SiGe among them. The channel's gap, which the barrier for electrons subtracts, is unchecked, as are the density, the permittivity and the bonds.", "properties": {}}, "caveats": ["The potential feels no long-range field, and it sets where the ions near the interface end up, and so the interface's dipole. Melting eight pairs again in r²SCAN moved their mean barriers by up to 0.7 eV, and the standard errors leave that out.", "A stack has a gap if r²SCAN gives it over 0.3 eV at its one k-point. The others are averaged in, and the mean is unsound if they are the majority.", "By our own rule, a cell is partly crystallised if its cations' strongest Bragg peak is over half a perfect crystal's. Glassy ones have 0.15 to 0.4 of it, and some lie between.", "The hybrid's gaps of these glasses can miss those of real films by about 2 eV either way. Silica's is 9.9 eV against a measured 8.9 (Afanas'ev and Stesmans, 2000)."], "this_stack": {"electron_barrier_ev": 1.917, "hole_barrier_ev": 3.497, "r2scan_gap_at_one_k_point_ev": 1.099}, "mean_of_all_stacks": {"electron_barrier_ev": 1.841, "hole_barrier_ev": 3.574, "percent_with_a_gap": 100.0}, "partly_crystallised": false, "strongest_bragg_peak_of_the_cations": 0.245, "mean_atom_of_the_channel_faces": {"bonds_to_insulator_anions": 2.0, "bonds_to_insulator_cations": 0.0, "bonds_along_the_face": 0.0, "share_with_under_four_bonds": 0.0}, "largest_force_left_ev_angstrom": 0.182, "quench_ps": 13.8, "structure_from_learned_potential": {"lattice_angstrom": [[12.272, 0.0, 0.0], [0.0, 12.272, 0.0], [0.0, 0.0, 33.173]], "sites_fractional": [["Ga", 0.0548, 0.0603, 0.467], ["Ga", 0.2573, 0.2523, 0.4555], ["Ga", 0.9804, 0.4489, 0.4686], ["Ga", 0.2781, 0.8018, 0.4614], ["Ga", 0.4882, 0.9822, 0.4744], ["Ga", 0.7634, 0.2745, 0.4597], ["Ga", 0.5509, 0.5356, 0.4586], ["Ga", 0.7382, 0.7255, 0.4606], ["Sb", 0.127, 0.3793, 0.4137], ["Sb", 0.3931, 0.1224, 0.4191], ["Sb", 0.1297, 0.8973, 0.4175], ["Sb", 0.3811, 0.6352, 0.4207], ["Sb", 0.6322, 0.3819, 0.4119], ["Sb", 0.8848, 0.1309, 0.4197], ["Sb", 0.6262, 0.8786, 0.421], ["Sb", 0.8898, 0.6175, 0.4208], ["Ga", 0.0011, 0.2514, 0.3695], ["Ga", 0.2588, 0.0081, 0.3701], ["Ga", 0.0035, 0.7542, 0.3731], ["Ga", 0.2572, 0.509, 0.3715], ["Ga", 0.5026, 0.2527, 0.3699], ["Ga", 0.7545, 0.0017, 0.3733], ["Ga", 0.5029, 0.7548, 0.3717], ["Ga", 0.7616, 0.5082, 0.3696], ["Sb", 0.125, 0.125, 0.3237], ["Sb", 0.375, 0.375, 0.3237], ["Sb", 0.125, 0.625, 0.3237], ["Sb", 0.375, 0.875, 0.3237], ["Sb", 0.625, 0.125, 0.3237], ["Sb", 0.875, 0.375, 0.3237], ["Sb", 0.625, 0.625, 0.3237], ["Sb", 0.875, 0.875, 0.3237], ["Ga", 0.0, 0.0, 0.2775], ["Ga", 0.25, 0.25, 0.2775], ["Ga", 0.0, 0.5, 0.2775], ["Ga", 0.25, 0.75, 0.2775], ["Ga", 0.5, 0.0, 0.2775], ["Ga", 0.75, 0.25, 0.2775], ["Ga", 0.5, 0.5, 0.2775], ["Ga", 0.75, 0.75, 0.2775], ["Sb", 0.125, 0.375, 0.2312], ["Sb", 0.375, 0.125, 0.2312], ["Sb", 0.125, 0.875, 0.2312], ["Sb", 0.375, 0.625, 0.2312], ["Sb", 0.625, 0.375, 0.2312], ["Sb", 0.875, 0.125, 0.2312], ["Sb", 0.625, 0.875, 0.2312], ["Sb", 0.875, 0.625, 0.2312], ["Ga", 0.0, 0.25, 0.185], ["Ga", 0.25, 0.0, 0.185], ["Ga", 0.0, 0.75, 0.185], ["Ga", 0.25, 0.5, 0.185], ["Ga", 0.5, 0.25, 0.185], ["Ga", 0.75, 0.0, 0.185], ["Ga", 0.5, 0.75, 0.185], ["Ga", 0.75, 0.5, 0.185], ["Sb", 0.125, 0.125, 0.1387], ["Sb", 0.375, 0.375, 0.1387], ["Sb", 0.125, 0.625, 0.1387], ["Sb", 0.375, 0.875, 0.1387], ["Sb", 0.625, 0.125, 0.1387], ["Sb", 0.875, 0.375, 0.1387], ["Sb", 0.625, 0.625, 0.1387], ["Sb", 0.875, 0.875, 0.1387], ["Ga", 0.9986, 0.0002, 0.0921], ["Ga", 0.2493, 0.2495, 0.0899], ["Ga", 0.9973, 0.5073, 0.0924], ["Ga", 0.2542, 0.748, 0.0926], ["Ga", 0.494, 0.9993, 0.0886], ["Ga", 0.7427, 0.2556, 0.0947], ["Ga", 0.497, 0.4992, 0.0914], ["Ga", 0.7502, 0.7549, 0.0916], ["Sb", 0.1221, 0.3838, 0.0471], ["Sb", 0.3614, 0.1161, 0.0386], ["Sb", 0.1246, 0.868, 0.0486], ["Sb", 0.3847, 0.633, 0.0437], ["Sb", 0.6103, 0.3604, 0.0462], ["Sb", 0.8681, 0.1361, 0.0497], ["Sb", 0.6297, 0.877, 0.0416], ["Sb", 0.8795, 0.6374, 0.0453], ["Ga", 0.9472, 0.3031, 0.0093], ["Ga", 0.2059, 0.9991, 0.9943], ["Ga", 0.0294, 0.7374, 0.9959], ["Ga", 0.2715, 0.4887, 0.0031], ["Ga", 0.5189, 0.2077, 0.9937], ["Ga", 0.733, 0.0359, 0.0002], ["Ga", 0.5442, 0.7155, 0.9957], ["Ga", 0.7398, 0.5024, 0.0124], ["O", 0.0815, 0.0692, 0.7888], ["O", 0.7768, 0.3838, 0.8321], ["O", 0.0963, 0.2364, 0.649], ["Y", 0.0546, 0.9291, 0.6715], ["O", 0.8524, 0.3794, 0.4823], ["Ta", 0.8954, 0.8886, 0.5345], ["O", 0.4399, 0.0026, 0.9021], ["O", 0.3546, 0.8174, 0.5684], ["O", 0.9103, 0.2686, 0.8871], ["Ta", 0.2001, 0.7522, 0.838], ["Y", 0.4674, 0.9489, 0.5802], ["O", 0.9453, 0.2017, 0.7221], ["O", 0.2086, 0.8561, 0.7924], ["Ta", 0.5222, 0.72, 0.6371], ["O", 0.7863, 0.6047, 0.5909], ["Ta", 0.8642, 0.4428, 0.7878], ["O", 0.8176, 0.7565, 0.7302], ["O", 0.7717, 0.7237, 0.9205], ["O", 0.9534, 0.9739, 0.7234], ["O", 0.3073, 0.3469, 0.498], ["O", 0.4326, 0.5973, 0.6495], ["O", 0.9638, 0.5835, 0.9268], ["O", 0.7839, 0.1814, 0.5887], ["O", 0.7794, 0.0952, 0.7443], ["O", 0.8267, 0.0149, 0.9566], ["O", 0.1776, 0.3605, 0.7243], ["O", 0.9588, 0.5376, 0.8152], ["O", 0.1483, 0.1721, 0.485], ["O", 0.358, 0.5794, 0.5299], ["Ta", 0.0949, 0.1386, 0.6093], ["Y", 0.6016, 0.0949, 0.9044], ["O", 0.2314, 0.1911, 0.5837], ["O", 0.8184, 0.8025, 0.4996], ["Y", 0.6363, 0.5552, 0.5535], ["O", 0.2059, 0.3701, 0.8189], ["Y", 0.9296, 0.7321, 0.8902], ["Ta", 0.7627, 0.9187, 0.8436], ["O", 0.5505, 0.4751, 0.7984], ["O", 0.3258, 0.5013, 0.7563], ["O", 0.4542, 0.857, 0.6421], ["O", 0.0108, 0.7612, 0.6575], ["O", 0.2807, 0.3965, 0.5777], ["Y", 0.9078, 0.707, 0.7839], ["O", 0.3478, 0.3495, 0.6486], ["O", 0.0345, 0.7856, 0.8349], ["Y", 0.7282, 0.607, 0.7061], ["O", 0.2097, 0.6549, 0.6883], ["O", 0.6255, 0.1106, 0.9715], ["O", 0.123, 0.6294, 0.9777], ["O", 0.0785, 0.42, 0.9067], ["O", 0.4948, 0.0734, 0.6886], ["O", 0.4463, 0.2677, 0.5552], ["O", 0.0926, 0.4971, 0.6591], ["Y", 0.2642, 0.5187, 0.6352], ["O", 0.9911, 0.8222, 0.9493], ["Y", 0.2846, 0.0138, 0.7992], ["Ta", 0.6564, 0.634, 0.9216], ["O", 0.5544, 0.5386, 0.7174], ["Y", 0.6168, 0.1812, 0.5542], ["Ta", 0.9409, 0.0844, 0.7645], ["O", 0.8808, 0.5838, 0.6642], ["O", 0.6571, 0.2548, 0.8741], ["O", 0.9767, 0.4042, 0.7525], ["O", 0.1719, 0.0164, 0.6318], ["Ta", 0.8108, 0.4722, 0.6218], ["O", 0.5301, 0.034, 0.526], ["O", 0.7662, 0.0803, 0.863], ["O", 0.9022, 0.9125, 0.8854], ["O", 0.3366, 0.7473, 0.861], ["Ta", 0.3003, 0.2714, 0.7274], ["O", 0.1977, 0.744, 0.5054], ["Ta", 0.7865, 0.2328, 0.7124], ["Ta", 0.8051, 0.2279, 0.8517], ["O", 0.6454, 0.5966, 0.9822], ["O", 0.4389, 0.7052, 0.7643], ["O", 0.2403, 0.1384, 0.9344], ["O", 0.3794, 0.9497, 0.7444], ["O", 0.8891, 0.2002, 0.8051], ["O", 0.21, 0.9323, 0.864], ["Y", 0.892, 0.42, 0.9257], ["O", 0.6815, 0.4833, 0.6561], ["O", 0.6227, 0.0472, 0.6092], ["Y", 0.604, 0.4328, 0.8614], ["O", 0.4609, 0.3059, 0.8299], ["O", 0.8854, 0.9741, 0.804], ["O", 0.2784, 0.1544, 0.6956], ["Ta", 0.8035, 0.0471, 0.6151], ["O", 0.5356, 0.7382, 0.9404], ["Y", 0.0996, 0.2372, 0.9132], ["Y", 0.0364, 0.9666, 0.8426], ["O", 0.5978, 0.9021, 0.7257], ["O", 0.4482, 0.9314, 0.8191], ["O", 0.2049, 0.648, 0.7976], ["Y", 0.1415, 0.4873, 0.7763], ["Y", 0.5212, 0.4194, 0.665], ["O", 0.6469, 0.9192, 0.8822], ["Ta", 0.463, 0.5571, 0.7623], ["Ta", 0.3136, 0.2766, 0.837], ["Ta", 0.9639, 0.9767, 0.939], ["O", 0.81, 0.7709, 0.8358], ["O", 0.7919, 0.9688, 0.5638], ["O", 0.3811, 0.382, 0.9915], ["O", 0.7245, 0.494, 0.9091], ["Ta", 0.1217, 0.5583, 0.9257], ["O", 0.9583, 0.055, 0.6237], ["O", 0.5432, 0.1162, 0.7735], ["O", 0.6493, 0.6253, 0.488], ["O", 0.5307, 0.4523, 0.5057], ["O", 0.9342, 0.3988, 0.6052], ["O", 0.7492, 0.328, 0.7557], ["O", 0.4019, 0.0953, 0.6146], ["Ta", 0.278, 0.6997, 0.5496], ["O", 0.0232, 0.2032, 0.5633], ["O", 0.0366, 0.0674, 0.8988], ["O", 0.4927, 0.4697, 0.5836], ["O", 0.8089, 0.909, 0.6477], ["O", 0.7266, 0.2238, 0.5098], ["O", 0.8431, 0.4079, 0.9889], ["O", 0.4784, 0.2432, 0.9396], ["O", 0.1392, 0.6607, 0.8848], ["Y", 0.565, 0.2886, 0.7685], ["O", 0.262, 0.4925, 0.945], ["Ta", 0.0598, 0.6327, 0.6838], ["O", 0.4891, 0.4632, 0.9118], ["Ta", 0.5874, 0.1418, 0.6567], ["O", 0.7315, 0.4083, 0.5759], ["Ta", 0.4047, 0.4286, 0.5389], ["O", 0.6279, 0.2558, 0.6975], ["O", 0.6664, 0.9262, 0.8003], ["Ta", 0.2877, 0.0173, 0.9058], ["O", 0.2048, 0.886, 0.6993], ["O", 0.2591, 0.9251, 0.9493], ["O", 0.0314, 0.417, 0.5194], ["O", 0.9936, 0.2771, 0.9591], ["O", 0.2056, 0.6385, 0.5926], ["O", 0.2794, 0.1305, 0.8532], ["O", 0.0323, 0.6274, 0.7386], ["O", 0.4425, 0.3324, 0.7236], ["O", 0.3832, 0.8829, 0.4856], ["O", 0.9471, 0.8025, 0.5747], ["Y", 0.1564, 0.3063, 0.5353], ["Y", 0.0151, 0.3496, 0.6875], ["O", 0.5338, 0.2612, 0.6254], ["O", 0.8377, 0.3372, 0.6741], ["O", 0.5625, 0.7102, 0.5842], ["Ta", 0.5282, 0.9662, 0.7699], ["Ta", 0.3673, 0.2479, 0.6044], ["Y", 0.8756, 0.3134, 0.5484], ["Y", 0.278, 0.7702, 0.7416], ["Y", 0.4949, 0.8147, 0.8751], ["Ta", 0.39, 0.3723, 0.9349], ["O", 0.7907, 0.56, 0.7664], ["O", 0.0601, 0.0291, 0.9784], ["O", 0.7456, 0.1087, 0.668], ["O", 0.6608, 0.723, 0.661], ["Y", 0.8475, 0.7416, 0.6268], ["O", 0.3082, 0.2039, 0.7787], ["O", 0.589, 0.6476, 0.8708], ["O", 0.2919, 0.3212, 0.8927], ["Y", 0.7672, 0.9212, 0.7148], ["Y", 0.3332, 0.9926, 0.6759], ["O", 0.9978, 0.9812, 0.5109]]}, "structure_after_r2scan": {"lattice_angstrom": [[12.272, 0.0, 0.0], [0.0, 12.272, 0.0], [0.0, 0.0, 33.173]], "sites_fractional": [["Ga", 0.0498, 0.0508, 0.4668], ["Ga", 0.2512, 0.2415, 0.4556], ["Ga", 0.9774, 0.4403, 0.4702], ["Ga", 0.2764, 0.8012, 0.4652], ["Ga", 0.4812, 0.9754, 0.473], ["Ga", 0.7599, 0.2702, 0.4592], ["Ga", 0.5412, 0.5258, 0.4583], ["Ga", 0.7308, 0.7144, 0.459], ["Sb", 0.1253, 0.3752, 0.415], ["Sb", 0.3906, 0.1183, 0.4187], ["Sb", 0.1323, 0.8942, 0.4181], ["Sb", 0.3787, 0.6367, 0.4226], ["Sb", 0.6294, 0.3788, 0.4116], ["Sb", 0.8832, 0.1281, 0.4198], ["Sb", 0.621, 0.8715, 0.4211], ["Sb", 0.8887, 0.6114, 0.4215], ["Ga", 0.9995, 0.2494, 0.3695], ["Ga", 0.2569, 0.0059, 0.3695], ["Ga", 0.0021, 0.7517, 0.3736], ["Ga", 0.2547, 0.5081, 0.3723], ["Ga", 0.5009, 0.2504, 0.3694], ["Ga", 0.7521, 0.9994, 0.3734], ["Ga", 0.4994, 0.7517, 0.371], ["Ga", 0.7601, 0.5058, 0.3694], ["Sb", 0.125, 0.125, 0.3237], ["Sb", 0.375, 0.375, 0.3237], ["Sb", 0.125, 0.625, 0.3237], ["Sb", 0.375, 0.875, 0.3237], ["Sb", 0.625, 0.125, 0.3237], ["Sb", 0.875, 0.375, 0.3237], ["Sb", 0.625, 0.625, 0.3237], ["Sb", 0.875, 0.875, 0.3237], ["Ga", 0.0, 0.0, 0.2775], ["Ga", 0.25, 0.25, 0.2775], ["Ga", 0.0, 0.5, 0.2775], ["Ga", 0.25, 0.75, 0.2775], ["Ga", 0.5, 0.0, 0.2775], ["Ga", 0.75, 0.25, 0.2775], ["Ga", 0.5, 0.5, 0.2775], ["Ga", 0.75, 0.75, 0.2775], ["Sb", 0.125, 0.375, 0.2312], ["Sb", 0.375, 0.125, 0.2312], ["Sb", 0.125, 0.875, 0.2312], ["Sb", 0.375, 0.625, 0.2312], ["Sb", 0.625, 0.375, 0.2312], ["Sb", 0.875, 0.125, 0.2312], ["Sb", 0.625, 0.875, 0.2312], ["Sb", 0.875, 0.625, 0.2312], ["Ga", 0.0, 0.25, 0.185], ["Ga", 0.25, 0.0, 0.185], ["Ga", 0.0, 0.75, 0.185], ["Ga", 0.25, 0.5, 0.185], ["Ga", 0.5, 0.25, 0.185], ["Ga", 0.75, 0.0, 0.185], ["Ga", 0.5, 0.75, 0.185], ["Ga", 0.75, 0.5, 0.185], ["Sb", 0.125, 0.125, 0.1387], ["Sb", 0.375, 0.375, 0.1387], ["Sb", 0.125, 0.625, 0.1387], ["Sb", 0.375, 0.875, 0.1387], ["Sb", 0.625, 0.125, 0.1387], ["Sb", 0.875, 0.375, 0.1387], ["Sb", 0.625, 0.625, 0.1387], ["Sb", 0.875, 0.875, 0.1387], ["Ga", 0.9978, 0.9997, 0.0916], ["Ga", 0.2491, 0.2483, 0.0895], ["Ga", 0.9976, 0.507, 0.0925], ["Ga", 0.256, 0.7446, 0.0919], ["Ga", 0.4927, 0.9976, 0.0875], ["Ga", 0.7426, 0.2541, 0.0941], ["Ga", 0.4965, 0.4971, 0.0908], ["Ga", 0.7488, 0.7561, 0.0912], ["Sb", 0.1178, 0.3794, 0.0466], ["Sb", 0.3554, 0.1115, 0.0373], ["Sb", 0.118, 0.8586, 0.0484], ["Sb", 0.3796, 0.6232, 0.0412], ["Sb", 0.6047, 0.3536, 0.0452], ["Sb", 0.8657, 0.1329, 0.0483], ["Sb", 0.6248, 0.8719, 0.0398], ["Sb", 0.873, 0.6311, 0.0452], ["Ga", 0.9448, 0.2988, 0.0073], ["Ga", 0.2, 0.9876, 0.9945], ["Ga", 0.021, 0.7264, 0.9955], ["Ga", 0.2678, 0.4738, 0.0009], ["Ga", 0.509, 0.2036, 0.991], ["Ga", 0.7256, 0.034, 0.9997], ["Ga", 0.5383, 0.7073, 0.9942], ["Ga", 0.7344, 0.4948, 0.0119], ["O", 0.0726, 0.0498, 0.7858], ["O", 0.7672, 0.379, 0.8298], ["O", 0.0783, 0.2063, 0.6507], ["Y", 0.0536, 0.9125, 0.6726], ["O", 0.8465, 0.3756, 0.4829], ["Ta", 0.8847, 0.8816, 0.5318], ["O", 0.4293, 0.9969, 0.8974], ["O", 0.3342, 0.7787, 0.5709], ["O", 0.8963, 0.2593, 0.8854], ["Ta", 0.1888, 0.733, 0.8374], ["Y", 0.4211, 0.9364, 0.5684], ["O", 0.929, 0.1912, 0.7232], ["O", 0.2027, 0.8251, 0.7896], ["Ta", 0.5028, 0.7177, 0.6278], ["O", 0.7747, 0.5893, 0.5902], ["Ta", 0.8426, 0.439, 0.7832], ["O", 0.8085, 0.7504, 0.7271], ["O", 0.7627, 0.7103, 0.9187], ["O", 0.9416, 0.9618, 0.7208], ["O", 0.304, 0.3279, 0.5001], ["O", 0.408, 0.5993, 0.6413], ["O", 0.9513, 0.5744, 0.9286], ["O", 0.782, 0.1731, 0.5863], ["O", 0.7672, 0.0782, 0.7432], ["O", 0.8228, 0.01, 0.9574], ["O", 0.1583, 0.334, 0.7214], ["O", 0.9433, 0.5311, 0.8098], ["O", 0.1443, 0.161, 0.4854], ["O", 0.3387, 0.5536, 0.5307], ["Ta", 0.0814, 0.1163, 0.6086], ["Y", 0.5902, 0.0905, 0.9026], ["O", 0.2184, 0.1761, 0.5858], ["O", 0.8071, 0.7979, 0.4966], ["Y", 0.6295, 0.5436, 0.5508], ["O", 0.1914, 0.3519, 0.8121], ["Y", 0.9225, 0.7239, 0.8905], ["Ta", 0.751, 0.91, 0.8453], ["O", 0.5162, 0.4715, 0.7911], ["O", 0.2815, 0.5166, 0.7376], ["O", 0.4426, 0.8576, 0.6322], ["O", 0.9846, 0.7565, 0.6558], ["O", 0.2756, 0.3774, 0.5802], ["Y", 0.8925, 0.7024, 0.7836], ["O", 0.3197, 0.3527, 0.6533], ["O", 0.0252, 0.776, 0.8337], ["Y", 0.7066, 0.6106, 0.7041], ["O", 0.1763, 0.6564, 0.6751], ["O", 0.6189, 0.1073, 0.9699], ["O", 0.1149, 0.6187, 0.9775], ["O", 0.0629, 0.4164, 0.9009], ["O", 0.5046, 0.0301, 0.6838], ["O", 0.4367, 0.2522, 0.5609], ["O", 0.0707, 0.4835, 0.6629], ["Y", 0.2338, 0.5163, 0.6359], ["O", 0.9845, 0.8145, 0.9495], ["Y", 0.268, 0.9868, 0.7944], ["Ta", 0.6469, 0.6217, 0.92], ["O", 0.5335, 0.5591, 0.7089], ["Y", 0.61, 0.1667, 0.5518], ["Ta", 0.929, 0.0691, 0.7632], ["O", 0.8669, 0.5769, 0.6634], ["O", 0.6462, 0.2496, 0.8718], ["O", 0.9542, 0.4059, 0.7457], ["O", 0.1645, 0.9956, 0.63], ["Ta", 0.7962, 0.4572, 0.6218], ["O", 0.5225, 0.0279, 0.524], ["O", 0.7545, 0.0722, 0.8622], ["O", 0.8932, 0.9035, 0.886], ["O", 0.3236, 0.7372, 0.8618], ["Ta", 0.2986, 0.2858, 0.7128], ["O", 0.1854, 0.7307, 0.503], ["Ta", 0.7685, 0.2195, 0.7139], ["Ta", 0.7918, 0.2204, 0.8493], ["O", 0.6388, 0.5883, 0.9809], ["O", 0.4045, 0.6856, 0.7595], ["O", 0.233, 0.1386, 0.9256], ["O", 0.3748, 0.9736, 0.7429], ["O", 0.8786, 0.1855, 0.8039], ["O", 0.1986, 0.9258, 0.8607], ["Y", 0.8792, 0.411, 0.9238], ["O", 0.6718, 0.4722, 0.6575], ["O", 0.6173, 0.0519, 0.6063], ["Y", 0.5872, 0.429, 0.8566], ["O", 0.4567, 0.3014, 0.8303], ["O", 0.8744, 0.9617, 0.8032], ["O", 0.3011, 0.1587, 0.6829], ["Ta", 0.7899, 0.0375, 0.6125], ["O", 0.5262, 0.7265, 0.9387], ["Y", 0.087, 0.2349, 0.9077], ["Y", 0.0238, 0.9572, 0.8424], ["O", 0.5895, 0.8764, 0.7305], ["O", 0.4351, 0.9097, 0.8159], ["O", 0.1897, 0.6151, 0.803], ["Y", 0.1188, 0.4685, 0.7724], ["Y", 0.5025, 0.4358, 0.6568], ["O", 0.6369, 0.9082, 0.8841], ["Ta", 0.4331, 0.5409, 0.7507], ["Ta", 0.3076, 0.2669, 0.8292], ["Ta", 0.9577, 0.9695, 0.9389], ["O", 0.8012, 0.7616, 0.8363], ["O", 0.7805, 0.9635, 0.5602], ["O", 0.3724, 0.3658, 0.987], ["O", 0.71, 0.4812, 0.9074], ["Ta", 0.1083, 0.5485, 0.9253], ["O", 0.9463, 0.0321, 0.6219], ["O", 0.5446, 0.1056, 0.7766], ["O", 0.6425, 0.6138, 0.4868], ["O", 0.5189, 0.4408, 0.5056], ["O", 0.9237, 0.3842, 0.6087], ["O", 0.7331, 0.3211, 0.7552], ["O", 0.3913, 0.0804, 0.6112], ["Ta", 0.252, 0.6709, 0.5479], ["O", 0.0141, 0.1887, 0.5631], ["O", 0.0274, 0.0601, 0.8977], ["O", 0.4916, 0.4561, 0.5842], ["O", 0.7785, 0.8986, 0.6437], ["O", 0.7222, 0.2168, 0.5088], ["O", 0.8367, 0.4002, 0.9876], ["O", 0.4675, 0.2293, 0.9361], ["O", 0.1229, 0.658, 0.887], ["Y", 0.5326, 0.2774, 0.7662], ["O", 0.246, 0.4733, 0.9433], ["Ta", 0.0268, 0.6239, 0.6816], ["O", 0.4755, 0.4495, 0.9084], ["Ta", 0.5769, 0.129, 0.6563], ["O", 0.7219, 0.3937, 0.5763], ["Ta", 0.3978, 0.4078, 0.5403], ["O", 0.6088, 0.224, 0.7035], ["O", 0.6539, 0.9167, 0.8035], ["Ta", 0.2779, 0.0108, 0.9018], ["O", 0.2028, 0.8721, 0.7018], ["O", 0.2547, 0.9258, 0.9475], ["O", 0.0262, 0.4019, 0.5211], ["O", 0.9921, 0.2766, 0.9567], ["O", 0.166, 0.6093, 0.5867], ["O", 0.2765, 0.1208, 0.8419], ["O", 0.0374, 0.6398, 0.7378], ["O", 0.4368, 0.3702, 0.719], ["O", 0.3709, 0.8894, 0.4955], ["O", 0.9303, 0.7918, 0.5719], ["Y", 0.1499, 0.2893, 0.5366], ["Y", 0.9942, 0.3303, 0.6838], ["O", 0.5037, 0.2556, 0.6346], ["O", 0.8157, 0.3205, 0.6735], ["O", 0.5536, 0.6979, 0.5766], ["Ta", 0.5174, 0.9577, 0.7701], ["Ta", 0.3513, 0.2337, 0.6096], ["Y", 0.8693, 0.3018, 0.5482], ["Y", 0.2358, 0.7178, 0.7384], ["Y", 0.4854, 0.8006, 0.8731], ["Ta", 0.3764, 0.3566, 0.9297], ["O", 0.7678, 0.558, 0.7642], ["O", 0.0567, 0.0213, 0.9774], ["O", 0.7376, 0.1028, 0.6658], ["O", 0.6381, 0.7138, 0.654], ["Y", 0.8282, 0.736, 0.6226], ["O", 0.3355, 0.2326, 0.7665], ["O", 0.5774, 0.6341, 0.8689], ["O", 0.2823, 0.3137, 0.8851], ["Y", 0.7518, 0.9138, 0.7111], ["Y", 0.3317, 0.9779, 0.6748], ["O", 0.9932, 0.971, 0.5102]]}, "definitions": "The barrier for holes is the channel's valence edge less the insulator's, and that for electrons is the insulator's conduction edge less the channel's. By our own rule, the glass's valence edge passes over one filled level for every 20 anions, which in oxides usually puts it 0.2 to 0.7 eV under the highest, and with nitrogen can put it further. Its conduction edge passes over up to as many empty levels that are spread over fewer than ten atoms.", "run_times": ["r²SCAN and HSE06 on the channel's crystal in our DFT code (8 atoms): 64 s on 16 vCPUs (AMD EPYC).", "melt, quench and vibrations of the glass with PET-MAD, 6 runs (96 atoms): 1,339 to 1,531 s each on 4 vCPUs (AMD EPYC).", "r²SCAN relaxation of the glass in our DFT code, 6 runs (96 atoms): 94 to 526 s each on 16 vCPUs (AMD EPYC, Intel Xeon).", "levels of the glass in our DFT code, once with HSE06 and twice with dielectric-dependent PBE0, 6 runs (96 atoms): 187 to 313 s each on 16 vCPUs (AMD EPYC, Intel Xeon).", "melt and quench of the insulator on the channel with PET-MAD, 10 runs (250 atoms): 611 to 1,445 s each on 16 vCPUs (AMD EPYC, Intel Xeon).", "r²SCAN relaxation of the stack in our DFT code, 10 runs (250 atoms): 317 to 1,042 s each on 16 vCPUs (AMD EPYC, Intel Xeon)."]}